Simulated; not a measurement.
{"formula": "PtCu14Au", "space_group": "Amm2", "property": "relaxed structure and formation energy", "method": {"name": "r²SCAN", "program": "dft", "known_error": "On alloys and other crystals with few anions or none in our tests, it missed measured formation enthalpies by 0.05 eV per atom and volumes by 1.5% on average. Its competing phases and elements may have used any of our builds. Put on one zero, their energies agreed within 0.13 meV per atom in nine of ten, but about one magnetic run in fifty ended in another state."}, "notes": ["A learned potential took the relaxation's first steps, and DFT finished it. No distortion of lower symmetry was looked for, except any that an order of spins or orbitals brings, so the crystal may be unstable against one.", "The values with spin–orbit coupling rest on a further run, with no atom moved. All the others leave it out.", "The hull is built from a list of measured and predicted phases of these elements, in the same method. Most of those were relaxed by a learned potential and then loosely by DFT, which in a few left the potential's cell as it was.", "In our tests the cohesive energies of 22 transition metals missed by 0.4 eV per atom on average, and a compound carries its elements' errors in proportion.", "The states at the Fermi level are averaged over about 0.1 eV.", "A label such as Cu1 counts that element's sites, in the structure's order.", "The formation energy is relative to fcc Pt, fcc Cu and fcc Au.", "Our list of phases has no other structure of this formula, so none was compared."], "values": {"formation_energy_eV_per_atom": -0.015, "energy_above_hull_meV_per_atom": 41, "cohesive_energy_eV_per_atom": 3.99, "band_gap_eV": 0.0, "states_at_fermi_level_per_eV_per_atom": 0.29, "unenhanced_sommerfeld_coefficient_mJ_per_K2_per_mol_of_atoms": 0.67, "density_g_per_cm3": 10.89, "volume_Å3_per_atom": 12.21, "magnetic_order": "none", "formation_energy_with_spin_orbit_eV_per_atom": -0.017, "band_gap_with_spin_orbit_eV": 0.0, "states_at_fermi_level_with_spin_orbit_per_eV_per_atom": 0.29, "dimensions_of_bonding": 3, "is_polar": true, "nearest_neighbours_Å": {"Cu–Cu": 2.49, "Cu–Au": 2.57, "Pt–Cu": 2.57}, "neighbours": {"Pt": "10 Cu at 2.57 to 2.64 Å and 2 Au at 2.65 Å [anticuboctahedron]", "Cu1, Cu2 and Cu6": "12 Cu at 2.49 to 2.65 Å [anticuboctahedron]", "Cu3": "11 Cu at 2.54 to 2.65 Å and 1 Pt at 2.63 Å [cuboctahedron]", "Cu4": "11 Cu at 2.52 to 2.65 Å and 1 Au at 2.65 Å [cuboctahedron]", "Cu5": "2 Pt at 2.57 and 2.58 Å, 2 Au at 2.57 Å and 8 Cu at 2.60 to 2.65 Å [anticuboctahedron]", "Cu7": "10 Cu at 2.49 to 2.67 Å, 1 Pt at 2.64 Å and 1 Au at 2.65 Å [cuboctahedron]", "Au": "10 Cu (4 at 2.57 and 6 at 2.65 Å) and 2 Pt at 2.65 Å [anticuboctahedron]"}, "lowest_mixture_of_other_formulas": [{"formula": "PtCu6Au", "space_group": "P4/mmm", "share_of_atoms": 0.5, "formation_energy_eV_per_atom": -0.112, "structure_is_from": "Alexandria"}, {"formula": "Cu", "share_of_atoms": 0.5}], "energy_above_that_mixture_meV_per_atom": 41}, "structure": {"cell": {"a": 8.375, "b": 5.29, "c": 8.82}, "sites": [["Pt", "2a", 0, 0, 0], ["Cu", "2b", 0.5, 0, 0.1558], ["Cu", "2b", 0.5, 0, 0.6554], ["Cu", "4c", 0.255, 0, 0.8256], ["Cu", "4c", 0.2574, 0, 0.3246], ["Cu", "4d", 0, 0.2497, 0.2495], ["Cu", "4e", 0.5, 0.2497, 0.9037], ["Cu", "8f", 0.2609, 0.2477, 0.0787], ["Au", "2a", 0, 0, 0.5]], "relaxed_in": "r²SCAN", "before_relaxation": {"source": "a calculated one from the Alexandria database", "space_group": "Amm2", "cell": {"a": 8.49, "b": 5.378, "c": 8.905}, "sites": [["Pt", "2a", 0, 0, 0], ["Cu", "2b", 0.5, 0, 0.1556], ["Cu", "2b", 0.5, 0, 0.655], ["Cu", "4c", 0.2547, 0, 0.8252], ["Cu", "4c", 0.2577, 0, 0.3242], ["Cu", "4d", 0, 0.2494, 0.2497], ["Cu", "4e", 0.5, 0.2495, 0.9032], ["Cu", "8f", 0.2607, 0.2474, 0.0779], ["Au", "2a", 0, 0, 0.5003]]}}, "notes_on_the_results": {"notes": ["No lower state came from starting with parallel spins."]}, "run_times": {"relaxation_and_ground_state": ["The learned potential PET-MAD, first guess at the structure, which DFT may not use (16 atoms): 16 s on 4 vCPUs (AMD EPYC).", "r²SCAN single point, 2 runs (16 atoms): 37 s (48 k-points, spin-polarised) and 46 s (180 k-points, light settings) on 4 vCPUs (Intel Xeon).", "r²SCAN single point, 3 runs (16 atoms): from 24 s (180 k-points, spin-polarised, light settings) to 1.9 min (1,080 k-points) on 16 vCPUs (Intel Xeon), summing to 2.8 min.", "r²SCAN relaxation, 2 runs (16 atoms): 47 s (180 k-points, 6 steps) and 2.3 min (1,080 k-points, 5 steps) on 16 vCPUs (Intel Xeon).", "r²SCAN single point with band energies (16 atoms, 256 k-points, bands at 193 k-points): 76 s on 16 vCPUs (Intel Xeon).", "r²SCAN single point with density of states (16 atoms, 108 k-points, 864-point k-mesh for the density of states): 44 s on 16 vCPUs (Intel Xeon).", "r²SCAN+SOC single point with density of states (16 atoms, 108 k-points, 864-point k-mesh for the density of states): 2.4 min on 16 vCPUs (Intel Xeon).", "Together these used 2.8 vCPU-hours."]}}